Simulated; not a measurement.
{"material": "amorphous SiO₂/largely crystalline HfO₂ with an oxide layer of 75% Zr and 25% Ca", "family": "dipole layers between amorphous silica and largely crystalline hafnia", "design": {"dopant": "Zr", "codopant": "Ca", "share": 25}, "added_cations_1e14_per_cm2": {"Ca": 1.81, "Zr": 5.44}, "method": "Learned potentials made this structure. NEP89 quenched the two films, and PET-MAD relaxed them, and then, with every mass set to 25 u, melted the middle of the stack at 5000 K, held it at 3200 K for 4.5 ps, cooled it to 1400 K in 9 ps and then to 100 K, and relaxed it. r²SCAN at 500 eV (PAW, Γ point, dipole correction) then relaxed it for up to 12 steps, towards 0.12 eV/Å. Atoms tagged 0 stayed where the potentials put them, and those tagged 2 moved as one body. The undoped stacks' and crystalline oxides' values were calculated beforehand in the DFT code, with the same PAW files. A threshold shift is the vacuum step of a blank, which is the same stack with a layer of HfO₂, less this stack's.", "check_against_measurements": "This method missed its check: for six elements, differences between mean shifts were 0.32 V off, where 0.25 was allowed and predicting no change gives 0.44. That supports a large change's direction, and not its size. The other quantities are unchecked. No measured shift was compared for Ca. No measured shift was compared for Zr.", "limits": "There is no silicon channel, gate metal or fixed charge, and the layer was put at the interface by hand. The potentials have no explicit long-range electrostatics. PET-MAD's energies favour large dipoles more than r²SCAN's do, so it probably exaggerates differences between layers. The slab's free faces can set its gap. The melt's height is fixed by an assumed volume for each oxide, which the added thickness mostly repeats.", "note": "This is one small glass. Its step scatters from glass to glass by 0.6 to 1.2 V, depending on the layer, so only the mean of many is a prediction. A state's shares are as the DFT code divides it among the atoms, and another division would give other shares.", "zero_of_the_shifts": "The blank only adds HfO₂ to HfO₂, which should shift nothing, yet its vacuum step lies 0.26 ± 0.05 V from that of the stack with no layer, for an unknown cause. So the zero of these shifts is unsure by about that much, and those from the blank were mostly more negative than the measured ones.", "threshold_shift_of_all_cells_V": {"mean": -0.308, "standard_error": 0.065, "cells": 126, "mean_from_the_stack_with_no_layer": -0.053}, "r2SCAN": {"vacuum_step_hafnia_less_silica_eV": -1.082, "slab_gap_eV": 4.211, "highest_filled_state_shares": {"O": 0.93, "Si": 0.0, "Hf": 0.01, "Zr": 0.04, "Ca": 0.01}, "lowest_empty_state_shares": {"O": 0.39, "Si": 0.0, "Hf": 0.48, "Zr": 0.12, "Ca": 0.0}, "threshold_shift_V": -0.511, "largest_force_left_eV_per_angstrom": 0.112, "dopants": {"Ca": {"effective_coordination_number": 4.34, "oxygen_bond_angstrom": 2.333, "share_of_its_oxygens_on_Si": 0.0, "share_of_its_oxygens_on_Hf": 0.67}, "Zr": {"effective_coordination_number": 4.81, "oxygen_bond_angstrom": 2.064, "share_of_its_oxygens_on_Si": 0.09, "share_of_its_oxygens_on_Hf": 0.59}}, "Si_O_Si_bridges": 47, "oxygens_on_one_Si": 2, "O_O_bonds": 0}, "structure_from_the_learned_potentials": {"cell_angstrom": [10.5, 10.5, 29.0], "elements": "O O O Si O O Si O O Si Si Si O O Si Si O Si O Si O Si Si Si O O Si O Si O O O Si Si O O Si O O Si O O Si O O O O O O O O O O Si O Si Si O O Si O O O O O O O O Si O O O O O O O Hf Hf Hf Hf Hf Hf O Hf O Hf O O O O Hf O Hf O O O Hf O O Hf O O O O O O Hf Hf O O O O Hf Hf O O O O O O O O O O Hf O O O O O Hf Hf Hf Hf O Hf O Hf O O O O O Hf O Zr Zr Zr O O O Zr O Ca O O O O Zr Zr O O Ca O O O", "tags": "1001000010000011101111011111001000101000010000101111001100011000011101012112222121111112122211222211221111112121212121112122212122112222121212211111111111111111111111", "positions_angstrom": [[1.316, 10.359, 12.819], [1.394, 6.51, 7.449], [8.62, 4.161, 5.191], [0.368, 6.68, 11.115], [8.257, 10.079, 8.731], [5.277, 7.773, 5.663], [3.845, 8.242, 6.231], [9.301, 0.424, 6.63], [5.063, 8.35, 10.19], [4.896, 7.31, 8.942], [1.675, 0.043, 8.817], [8.517, 4.153, 8.319], [9.757, 8.275, 7.363], [2.667, 0.768, 7.78], [8.378, 10.013, 10.397], [6.99, 2.3, 11.08], [5.638, 2.413, 12.0], [6.628, 7.547, 6.517], [4.208, 5.984, 9.635], [2.616, 0.174, 11.877], [4.033, 2.202, 9.927], [7.412, 7.598, 12.344], [4.367, 3.67, 6.234], [4.653, 8.296, 11.777], [9.911, 10.166, 10.947], [0.355, 7.99, 12.102], [8.337, 5.006, 11.236], [3.889, 6.896, 12.068], [2.022, 5.938, 6.066], [6.277, 7.185, 8.084], [7.942, 8.599, 11.13], [3.202, 4.806, 6.1], [3.911, 0.792, 6.769], [8.727, 9.536, 7.281], [6.523, 2.641, 9.551], [3.847, 7.892, 7.835], [10.423, 9.558, 12.385], [3.892, 2.138, 5.811], [4.679, 3.568, 7.823], [0.535, 7.675, 8.169], [0.061, 2.708, 6.36], [10.053, 0.382, 16.279], [7.195, 4.681, 5.862], [7.486, 8.92, 6.449], [1.434, 8.998, 8.413], [0.747, 5.16, 5.349], [2.849, 0.21, 16.269], [3.81, 9.864, 5.988], [10.49, 7.155, 9.609], [7.553, 0.781, 11.03], [6.954, 8.35, 15.781], [3.107, 1.679, 12.279], [7.202, 4.192, 7.4], [10.064, 4.243, 6.011], [8.011, 3.447, 11.646], [3.4, 5.734, 11.051], [5.148, 2.332, 8.752], [7.341, 6.294, 5.8], [0.371, 0.977, 8.616], [4.114, 2.672, 11.476], [2.209, 0.08, 10.328], [2.702, 7.331, 5.477], [9.688, 4.899, 7.462], [8.979, 2.593, 8.436], [5.714, 4.137, 5.384], [1.8, 5.927, 10.968], [3.722, 4.242, 11.626], [8.289, 4.991, 9.634], [9.943, 1.676, 7.484], [5.962, 8.255, 12.721], [5.21, 1.019, 7.765], [3.78, 9.592, 12.168], [9.984, 0.845, 23.809], [9.966, 7.123, 19.841], [8.387, 1.654, 18.114], [1.234, 3.238, 21.793], [2.987, 4.655, 22.274], [1.234, 1.993, 23.381], [8.24, 7.237, 23.384], [9.887, 5.629, 18.437], [6.486, 4.656, 22.273], [8.268, 2.952, 19.699], [3.322, 8.094, 15.573], [8.214, 8.264, 19.646], [9.966, 9.623, 20.137], [3.075, 0.357, 18.249], [8.149, 4.297, 18.169], [8.246, 8.487, 21.801], [8.343, 9.572, 18.093], [1.236, 5.766, 21.994], [9.987, 9.901, 22.287], [1.238, 8.487, 21.8], [1.267, 2.97, 19.644], [4.66, 6.887, 18.205], [9.99, 8.534, 23.763], [2.986, 8.536, 23.757], [8.236, 1.99, 23.379], [2.984, 3.288, 23.749], [9.805, 5.565, 11.666], [6.469, 5.623, 18.492], [9.985, 3.286, 23.754], [4.735, 0.517, 21.99], [6.491, 9.631, 20.043], [2.885, 5.556, 16.487], [4.938, 9.4, 17.906], [2.936, 7.128, 19.947], [4.763, 8.306, 19.728], [2.95, 5.639, 18.52], [4.737, 5.77, 21.986], [1.265, 9.594, 18.233], [6.483, 3.287, 23.745], [2.935, 4.352, 20.122], [2.984, 9.904, 22.283], [6.636, 0.442, 18.114], [2.99, 6.093, 23.802], [4.732, 4.3, 18.179], [8.238, 0.514, 21.994], [9.979, 4.369, 20.104], [2.979, 1.842, 19.754], [4.814, 1.505, 18.016], [2.985, 0.847, 23.805], [1.237, 6.904, 18.008], [1.233, 0.515, 21.996], [4.733, 3.243, 21.79], [6.485, 9.904, 22.282], [6.468, 4.345, 20.143], [6.487, 6.093, 23.801], [1.229, 6.072, 14.577], [8.241, 3.238, 21.792], [8.238, 5.766, 21.99], [10.042, 0.346, 18.412], [4.788, 2.878, 19.648], [4.734, 1.993, 23.375], [4.739, 7.24, 23.38], [9.986, 6.091, 23.806], [9.987, 4.653, 22.278], [6.493, 7.084, 19.917], [1.237, 7.238, 23.385], [1.17, 4.334, 18.096], [6.488, 8.535, 23.754], [3.137, 9.659, 20.042], [4.737, 8.492, 21.798], [6.483, 0.847, 23.803], [1.219, 8.247, 19.696], [1.283, 1.634, 17.862], [1.43, 7.448, 15.924], [1.366, 1.357, 15.754], [8.609, 9.594, 15.443], [8.228, 7.37, 13.711], [9.992, 8.153, 15.838], [7.221, 6.09, 11.708], [5.09, 7.894, 16.396], [9.911, 5.483, 16.411], [8.424, 2.696, 15.991], [0.017, 2.886, 15.278], [6.066, 6.008, 16.386], [7.674, 4.554, 14.99], [6.543, 1.825, 19.779], [8.108, 6.312, 15.524], [1.161, 4.455, 15.75], [2.61, 2.987, 15.523], [8.162, 6.809, 18.024], [4.568, 4.138, 15.893], [7.187, 0.578, 16.137], [9.376, 9.897, 13.568], [10.105, 1.823, 19.877]]}, "structure_after_r2SCAN": {"cell_angstrom": [10.5, 10.5, 29.0], "elements": "O O O Si O O Si O O Si Si Si O O Si Si O Si O Si O Si Si Si O O Si O Si O O O Si Si O O Si O O Si O O Si O O O O O O O O O O Si O Si Si O O Si O O O O O O O O Si O O O O O O O Hf Hf Hf Hf Hf Hf O Hf O Hf O O O O Hf O Hf O O O Hf O O Hf O O O O O O Hf Hf O O O O Hf Hf O O O O O O O O O O Hf O O O O O Hf Hf Hf Hf O Hf O Hf O O O O O Hf O Zr Zr Zr O O O Zr O Ca O O O O Zr Zr O O Ca O O O", "tags": "1001000010000011101111011111001000101000010000101111001100011000011101012112222121111112122211222211221111112121212121112122212122112222121212211111111111111111111111", "positions_angstrom": [[1.413, 10.355, 12.754], [1.394, 6.51, 7.449], [8.62, 4.161, 5.191], [0.44, 6.63, 11.07], [8.257, 10.079, 8.731], [5.277, 7.773, 5.663], [3.845, 8.242, 6.231], [9.301, 0.424, 6.63], [5.086, 8.345, 10.185], [4.896, 7.31, 8.942], [1.675, 0.043, 8.817], [8.517, 4.153, 8.319], [9.757, 8.275, 7.363], [2.667, 0.768, 7.78], [8.444, 10.014, 10.353], [7.047, 2.276, 11.057], [5.699, 2.388, 11.998], [6.628, 7.547, 6.517], [4.252, 5.965, 9.626], [2.727, 0.153, 11.826], [4.05, 2.212, 9.942], [7.489, 7.587, 12.179], [4.367, 3.67, 6.234], [4.717, 8.269, 11.776], [10.031, 10.072, 10.745], [0.54, 7.987, 11.989], [8.379, 4.984, 11.229], [3.919, 6.89, 12.043], [2.022, 5.938, 6.066], [6.277, 7.185, 8.084], [7.935, 8.593, 10.973], [3.202, 4.806, 6.1], [3.911, 0.792, 6.769], [8.727, 9.536, 7.281], [6.534, 2.608, 9.542], [3.847, 7.892, 7.835], [10.551, 9.537, 12.204], [3.892, 2.138, 5.811], [4.679, 3.568, 7.823], [0.535, 7.675, 8.169], [0.061, 2.708, 6.36], [10.528, 0.538, 15.697], [7.195, 4.681, 5.862], [7.486, 8.92, 6.449], [1.434, 8.998, 8.413], [0.747, 5.16, 5.349], [3.352, 0.321, 15.625], [3.81, 9.864, 5.988], [10.501, 7.109, 9.584], [7.66, 0.782, 11.03], [7.38, 8.41, 15.412], [3.164, 1.659, 12.285], [7.202, 4.192, 7.4], [10.064, 4.243, 6.011], [8.068, 3.418, 11.608], [3.442, 5.714, 11.037], [5.148, 2.332, 8.752], [7.341, 6.294, 5.8], [0.371, 0.977, 8.616], [4.174, 2.67, 11.487], [2.289, 0.067, 10.297], [2.702, 7.331, 5.477], [9.688, 4.899, 7.462], [8.979, 2.593, 8.436], [5.714, 4.137, 5.384], [1.85, 5.852, 10.874], [3.8, 4.238, 11.652], [8.306, 4.986, 9.629], [9.943, 1.676, 7.484], [6.048, 8.182, 12.702], [5.21, 1.019, 7.765], [3.898, 9.605, 12.144], [10.516, 0.925, 23.169], [10.489, 7.214, 19.217], [8.881, 1.717, 17.542], [1.767, 3.318, 21.153], [3.52, 4.736, 21.635], [1.767, 2.073, 22.741], [8.773, 7.318, 22.744], [10.434, 5.715, 17.83], [7.019, 4.737, 21.634], [8.789, 3.049, 19.068], [3.727, 8.228, 14.955], [8.746, 8.342, 19.011], [10.484, 9.714, 19.502], [3.571, 0.445, 17.597], [8.667, 4.39, 17.537], [8.778, 8.567, 21.162], [8.895, 9.646, 17.452], [1.769, 5.846, 21.354], [10.52, 9.982, 21.647], [1.77, 8.568, 21.161], [1.798, 3.047, 19.005], [5.172, 6.96, 17.598], [10.523, 8.614, 23.124], [3.518, 8.616, 23.117], [8.768, 2.071, 22.739], [3.517, 3.368, 23.11], [9.852, 5.547, 11.63], [6.974, 5.701, 17.893], [10.518, 3.367, 23.115], [5.268, 0.598, 21.35], [7.022, 9.724, 19.388], [3.439, 5.654, 15.847], [5.366, 9.478, 17.284], [3.454, 7.206, 19.318], [5.258, 8.392, 19.093], [3.462, 5.721, 17.883], [5.27, 5.85, 21.346], [1.787, 9.693, 17.61], [7.016, 3.367, 23.105], [3.466, 4.433, 19.486], [3.516, 9.984, 21.643], [7.104, 0.536, 17.577], [3.523, 6.173, 23.163], [5.251, 4.378, 17.564], [8.77, 0.594, 21.355], [10.51, 4.458, 19.47], [3.494, 1.917, 19.133], [5.326, 1.6, 17.41], [3.518, 0.928, 23.166], [1.757, 6.986, 17.399], [1.766, 0.596, 21.356], [5.266, 3.324, 21.151], [7.018, 9.985, 21.643], [6.993, 4.436, 19.517], [7.02, 6.174, 23.162], [1.732, 6.061, 13.918], [8.774, 3.318, 21.153], [8.771, 5.847, 21.351], [10.589, 0.473, 17.803], [5.284, 2.963, 19.03], [5.267, 2.073, 22.735], [5.271, 7.32, 22.741], [10.519, 6.172, 23.167], [10.52, 4.733, 21.639], [7.013, 7.186, 19.283], [1.77, 7.319, 22.745], [1.706, 4.416, 17.463], [7.021, 8.616, 23.115], [3.641, 9.742, 19.42], [5.269, 8.572, 21.159], [7.016, 0.927, 23.163], [1.746, 8.342, 19.059], [1.793, 1.729, 17.237], [1.892, 7.471, 15.266], [1.854, 1.399, 15.041], [8.99, 9.639, 15.145], [8.533, 7.399, 13.36], [10.539, 8.263, 15.246], [7.222, 6.06, 11.631], [5.498, 7.919, 15.773], [10.466, 5.574, 15.804], [8.958, 2.65, 15.337], [0.547, 2.965, 14.587], [6.542, 6.026, 15.789], [8.169, 4.544, 14.434], [7.046, 1.927, 19.191], [8.578, 6.28, 15.07], [1.699, 4.49, 15.139], [3.132, 3.044, 14.95], [8.69, 6.871, 17.401], [5.112, 4.163, 15.283], [7.618, 0.674, 15.607], [9.406, 9.978, 13.211], [10.631, 1.929, 19.27]]}, "run_times": ["melt and quench of 2 cells with the learned potential PET-MAD, 64 runs (166 atoms): 1,982 to 6,646 s each on 4 vCPUs (AMD EPYC, Intel Xeon).", "r²SCAN relaxation, 126 runs (166 atoms): 110 to 870 s each on 16 vCPUs (AMD EPYC, Intel Xeon).", "HSE06 single point, 4 runs (166 atoms): 451 to 991 s each on 16 vCPUs (AMD EPYC, Intel Xeon)."]}